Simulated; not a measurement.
{"formula": "Cu2SiS3", "space_group": "Cmc2_1", "property": "core-level shift in X-ray photoemission", "of": {"line": "Cu 2p", "reference": "copper, in space group 225"}, "method": {"name": "r²SCAN without spin–orbit coupling, with a core electron taken out of one atom in a supercell of 48 atoms, and the valence electrons relaxed (ΔSCF). Our own script subtracts the reference crystal's result", "program": "VASP 6.6.1, with our DFT code and pydefect 0.10.1 for a charged supercell's images", "known_error": "In our tests on 31 lines of mostly covalent crystals with a gap and no oxygen or halogen, it missed the measured shifts by 0.3 eV on average, usually too high, and by about 0.9 in diamond, AlN and ZnS, while in ionic oxides most shifts were about 1 eV too high."}, "notes": ["The hole leaves the supercell charged. The screening part includes a correction of +0.27 eV for its periodic images, with the electrons' permittivity of 7.5 to 8.3 that our DFT code gives in r²SCAN.", "Counted from the valence band's top, as the known error's measurements of such crystals are too, a shift tells as much of that top as of the atom's charge. Counted from the Fermi level, as most spectra are, the line would lie higher by up to that top's real distance from the conduction band. The top is r²SCAN's, whose error differs between kinds of state, so a small shift between two crystals with unlike tops may be the functional's.", "A positive shift is a higher binding energy than the reference's. The initial-state part is from the level's depth in the ground state, and the screening part is positive where the hole is screened less well than in the reference. Satellites, vibrations and surfaces are left out.", "The level's depth is from the crystal's own cell, and the screening part from two runs of the supercell with the same settings, with the hole and without. There the hole's atom is a species of its own, and the others may have softer PAW files.", "The reference was calculated at its measured structure.", "The remaining notes are on the crystal's structure and ground state.", "r²SCAN puts Cu's and Ag's filled d levels too high, so such a compound's gap is typically 0.6 to 1.1 eV too narrow, and can close."], "structure": {"cell": {"a": 10.912, "b": 6.351, "c": 6.043}, "sites": [["Cu", "8b", 0.1614, 0.1638, 0], ["Si", "4a", 0, 0.3309, 0.471], ["S", "4a", 0, 0.3448, 0.8429], ["S", "8b", 0.1616, 0.177, 0.375]], "relaxed_in": "r²SCAN", "starting_structure": "a calculated one from the Materials Project"}, "values": {"binding_energy_from_the_valence_band_top_eV": 932.51, "binding_energy_shift_eV": -0.19, "initial_state_part_eV": -1.22, "screening_part_eV": 1.03, "counted_from": "the valence band's top", "reference_counted_from": "the Fermi level"}, "ground_state": {"method": "r²SCAN", "program": "our DFT code", "energy_above_hull_meV_per_atom": 8, "magnetic_order": "none"}, "run_times": {"this_property": ["Our DFT code, r²SCAN DFPT permittivity and Born charges with their ground state (12 atoms, 96 k-points, further k-points of its own for the field's response): 28 s on 16 vCPUs (AMD EPYC).", "pydefect, image-charge correction: 2 s on 4 vCPUs (AMD EPYC).", "Its runs, timed or not, include those on its reference."]}}